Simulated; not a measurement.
{"material": "Fm-3m ZrB₁₂(110) on P-6m2 MoC(10-10)", "family": "joints between two conductors", "design": {"substrate": "MoC", "film": "ZrB12", "fit": 1}, "method": "One abrupt interface between two stoichiometric slabs in vacuum, at 0 K, with the film strained to the substrate. Indices are on the axes of each space group's standard setting. Each crystal was relaxed beforehand in r²SCAN+rVV10 in VASP. The learned potential PET-MAD ranked its faces and endings, and with D3 chose the arrangement, and but for magnetic metals and some other magnets set the film's thinning and inner displacements and each slab's far face, which DFT holds as they are. r²SCAN+rVV10 in our DFT code (PAW, 480 eV, dipole correction) relaxed up to 6 Å on each side of the interface, and the same atoms of each slab alone, for up to three pairs of endings. The values are those of the pair with the highest work of separation less the cost of its two cuts, which is the potential's less what the bare slabs gain in DFT.", "check_against_measurements": {"summary": "The works were compared with published values for 30 pairs. The 6 pairs of solid elements, whose values rest on estimated surface energies, were 0.27 J/m² off (root mean square), but the 24 of a metal on a carbide, nitride or boride, mostly measured as liquid drops and then raised by 28% (the median by which the solid metals' calculated surface energies exceed their liquids' measured surface tensions), were 1.3 J/m² too high on average, and their differences hardly beat predicting none (1.15 against 1.26 J/m²). The work functions of 41 faces, nearly all of elements, were 0.31 eV off, and 0.11 eV too low on average. Works between other compounds, and the distance, are unchecked. About a fifth of the library was added after this comparison: most of its magnets, ordered alloys and semimetals, every crystal of over 24 atoms, and those with Pr, Nd or a noble gas.", "properties": {"work of separation": {"bar": "missed, with an error in a change of 1.18 J/m², against a bar of 0.45 and 1.44 for predicting no change", "least_change_taken_as_resolved": "1.45 J/m²"}, "contact potential": {"bar": "missed, with an error in a change of 0.41 eV, against a bar of 0.30 and 0.82 for predicting no change", "least_change_taken_as_resolved": "0.45 eV"}}}, "warnings": ["Nothing tests how far the two crystals would react in time, or whether this interface could be grown. Other faces, endings or oxygen contents can give very different values."], "caution": "Some of these results are doubtful; see the notes after them.", "substrate": {"formula": "MoC", "space_group": "P-6m2", "lattice_lengths_A": [2.909, 2.909, 2.82], "face": "(10-10)", "cells_in_the_ending": 1, "outer_planes_before_relaxing": "C, Mo at 0.8 Å, C at 2.5 Å", "on_the_relaxed_bare_face": "each element's outermost atom lies at a depth of 0.0 Å for C and 0.6 Å for Mo", "bare_work_function_eV": 5.36}, "film": {"formula": "ZrB12", "space_group": "Fm-3m", "lattice_lengths_A": [7.388, 7.388, 7.388], "face": "(110)", "cells_in_the_ending": 1, "outer_planes_before_relaxing": "B₅, ZrB₂ at 0.9 Å, B₅ at 1.8 Å, B₅ at 2.6 Å", "on_the_relaxed_bare_face": "each element's outermost atom lies at a depth of 0.0 Å for B and 1.3 Å for Zr", "note": "The lattice lengths are the unstrained crystal's, and the bare levels the strained film's.", "bare_work_function_eV": 4.86}, "fit": "2 cells of ZrB₁₂(110) on 9 of MoC(10-10), with [1-12] along [1-210], in 73.8 Å² and 194 atoms; the film is strained by −0.8% and −3.6% in the plane and +0.6% along its normal", "values": {"work_of_separation_J_per_m2": 4.59, "shortest_distance_across_A": 1.5, "contact_potential_eV": -0.49}, "standard_errors": {"work_of_separation_J_per_m2": 0.08, "contact_potential_eV": 0.32, "shortest_distance_across_A": 0.03}, "definitions": {"work_of_separation_J_per_m2": "The energy to part the interface into two relaxed slabs, with the film still strained.", "shortest_distance_across_A": "The shortest distance between an atom of the substrate and one of the film.", "contact_potential_eV": "The film's work function less the substrate's, on the bare faces that join.", "standard_errors": "Rough allowances for tied endings, a field in a slab, charge in r²SCAN's bands or a semimetal's gap on the k-mesh. They aren't statistical, and leave out the method's own error."}, "search": ["the learned potential PET-MAD, with D3's dispersion, relaxed 30 placings of 3 pairs of endings, and has a work of separation of 4.42 J/m² for this one", "MoC ends, before relaxing and in one cell of its face, in C, Mo at 0.8 Å, C at 2.5 Å", "ZrB₁₂ ends, before relaxing and in one cell of its face, in B₅, ZrB₂ at 0.9 Å, B₅ at 1.8 Å, B₅ at 2.6 Å"], "other_endings": ["in the same DFT with ZrB₁₂ ending in B₅, B₅ at 0.9 Å, ZrB₂ at 1.8 Å, B₅ at 2.6 Å, which ranks 0.22 J/m² behind: contact potential +0.14 eV and work of separation 4.42 J/m², with a bare work function of 5.50 eV for ZrB₁₂ and B–C nearest across (its joined cell's furthest atom, of B, moved 0.76 Å)", "in the same DFT with ZrB₁₂ ending in ZrB₂, B₅ at 0.9 Å, B₅ at 1.7 Å, ZrB₂ at 2.6 Å, which ranks 1.14 J/m² behind: contact potential −1.37 eV and work of separation 3.82 J/m², with a bare work function of 3.99 eV for ZrB₁₂ and B–C nearest across (its joined cell's furthest atom, of B, moved 0.59 Å)", "another pair of endings ties with the first, in this ranking or in the potential's alone, so its values could have come first"], "bonding": "shortest distance across 1.50 Å (B–C, the film's atom first); contacts within 1.17 times their covalent radii and 0.7 Å of both atoms' shortest: B–C 17.6 per nm² at 1.50–1.75 Å, B–Mo 4.1 per nm² at 2.26–2.61 Å, Zr–C 2.7 per nm² at 2.28–2.32 Å", "structure": {"cell_A": [[0.0, 8.726, 0.0], [-8.459, -2.909, 0.0], [0.0, 0.0, 35.84]], "symbols": "Mo C Mo C Mo C Mo C Mo C Mo C Mo C Mo C Mo C Mo C Mo C Mo C Mo C Mo C Mo C Mo C Mo C Mo C Mo C Mo C Mo C Mo C Mo C Mo C Mo C Mo C Mo C Mo C Mo C Mo C Mo C Mo C Mo C Mo C Mo C Mo C Mo C Mo C Mo C Mo C Mo C Mo C Mo C Mo C Mo C B B B B B Zr B B B B B B B B B B B B Zr B B B B B B B B B B B B Zr B B B B B B B B B B B B Zr B B B B B B B B B B B B Zr B B B B B B B B B B B B Zr B B B B B B B B B B B B Zr B B B B B B B B B B B B Zr B B B B B B B", "substrate_atoms": 90, "positions_from_the_learned_potential_A": [[-5.64, 2.9, 6.96], [-4.23, 1.45, 7.66], [-5.64, 1.45, 9.39], [-4.23, 0.0, 10.23], [-5.64, 2.91, 11.91], [-4.23, 1.45, 12.75], [-5.65, 1.48, 14.43], [-4.23, 0.03, 15.19], [-5.65, 0.01, 16.87], [-4.31, 1.53, 17.68], [-5.64, 5.81, 6.96], [-4.23, 4.36, 7.66], [-5.64, 4.36, 9.39], [-4.23, 2.91, 10.23], [-5.64, 5.82, 11.91], [-4.23, 4.36, 12.75], [-5.64, 4.38, 14.43], [-4.23, 2.92, 15.26], [-5.67, 2.96, 16.98], [-4.11, 4.35, 17.75], [-5.64, -0.0, 6.96], [-4.23, 7.27, 7.66], [-5.64, -1.45, 9.39], [-4.23, 5.82, 10.23], [-5.64, -0.0, 11.91], [-4.23, -1.45, 12.75], [-5.63, -1.45, 14.42], [-4.21, 5.81, 15.24], [-5.58, 5.84, 16.95], [-4.23, -1.42, 17.58], [-2.82, 2.9, 6.96], [-1.41, 1.45, 7.66], [-2.82, 1.45, 9.39], [-1.41, 0.0, 10.23], [-2.82, 2.91, 11.91], [-1.41, 1.45, 12.75], [-2.83, 1.46, 14.4], [-1.41, 0.02, 15.22], [-2.84, -0.0, 16.84], [-1.58, 1.32, 17.9], [-2.82, 5.81, 6.96], [-1.41, 4.36, 7.66], [-2.82, 4.36, 9.39], [-1.41, 2.91, 10.23], [-2.82, 5.82, 11.91], [-1.41, 4.36, 12.75], [-2.81, 4.36, 14.42], [-1.43, 2.88, 15.26], [-2.82, 2.88, 16.94], [-1.43, 4.25, 17.91], [-2.82, -0.0, 6.96], [-1.41, 7.27, 7.66], [-2.82, 7.27, 9.39], [-1.41, 5.82, 10.23], [-2.82, -0.0, 11.91], [-1.41, 7.27, 12.75], [-2.81, 7.27, 14.4], [-1.39, 5.8, 15.25], [-2.78, 5.83, 16.88], [-1.29, 7.28, 17.48], [-0.0, 2.9, 6.96], [-7.05, -1.46, 7.66], [-0.0, 1.45, 9.39], [-7.05, 5.82, 10.23], [0.0, 2.91, 11.91], [-7.05, -1.45, 12.75], [-8.45, -1.46, 14.42], [-7.03, 5.83, 15.29], [-8.44, -2.85, 16.94], [-7.0, -1.35, 17.98], [-0.0, 5.81, 6.96], [-7.05, 1.45, 7.66], [-0.0, 4.36, 9.39], [-7.05, 0.0, 10.23], [0.0, 5.82, 11.91], [-7.05, 1.45, 12.75], [-8.46, 1.45, 14.44], [-7.08, -0.02, 15.26], [-0.09, 2.8, 16.92], [-7.15, 1.28, 17.76], [-0.0, 8.72, 6.96], [-7.05, 4.36, 7.66], [-0.0, 7.27, 9.39], [-7.05, 2.91, 10.23], [0.0, 8.73, 11.91], [-7.05, 4.36, 12.75], [-8.45, 4.37, 14.44], [-7.06, 2.92, 15.29], [-8.43, 2.87, 16.95], [-7.0, 4.59, 17.98], [-0.44, 4.24, 28.83], [-7.37, 5.33, 28.49], [-7.21, 3.74, 28.88], [-2.02, 4.0, 28.48], [-3.18, -0.8, 28.61], [-0.62, 6.2, 27.33], [-1.2, 2.3, 28.14], [-3.88, 4.11, 28.15], [-2.72, 7.66, 26.94], [-8.23, 5.78, 26.88], [-1.27, 3.65, 26.82], [-2.72, 4.63, 26.89], [-6.81, 4.76, 26.84], [-1.22, 8.18, 26.04], [-8.36, 1.29, 25.96], [-2.71, 6.12, 26.03], [-6.89, 3.33, 25.97], [-2.65, 3.25, 25.84], [-4.82, 4.75, 24.92], [-1.27, 6.66, 25.08], [-8.34, 2.82, 25.08], [-2.68, 3.28, 24.19], [-8.35, 1.35, 24.17], [-1.25, 8.15, 24.2], [-6.93, 3.31, 24.18], [-2.7, 6.16, 24.21], [-1.29, 3.91, 23.22], [-8.35, 5.67, 23.32], [-6.87, 4.7, 23.31], [-2.81, 4.72, 23.45], [-2.7, 7.67, 23.26], [-0.46, 6.28, 22.69], [-1.21, 2.31, 22.56], [-4.03, 4.26, 22.25], [-2.86, -0.82, 21.58], [-8.34, 5.67, 21.51], [-1.3, 3.57, 21.41], [-2.4, 4.83, 21.87], [-6.92, 4.63, 21.56], [-1.28, 8.14, 20.6], [-8.36, 1.09, 20.53], [-2.43, 6.29, 21.14], [-6.83, 3.24, 20.63], [-2.88, 3.65, 20.68], [-5.06, 4.58, 19.85], [-1.16, 6.47, 20.13], [-8.29, 2.69, 19.84], [-2.82, 4.37, 18.88], [-0.04, 4.24, 18.77], [-1.74, 7.41, 18.91], [-7.02, 3.4, 18.93], [-2.73, 6.07, 19.47], [-4.67, -1.58, 28.83], [-3.14, 2.42, 28.49], [-2.98, 0.83, 28.88], [-6.25, -1.82, 28.48], [-7.41, 2.11, 28.61], [-4.85, 0.39, 27.33], [-5.43, 5.2, 28.14], [-8.11, -1.7, 28.15], [-6.94, 1.84, 26.94], [-4.0, 2.87, 26.88], [-5.5, 6.56, 26.82], [-6.95, -1.18, 26.89], [-2.58, 1.85, 26.84], [-5.45, 2.36, 26.04], [-4.13, 7.11, 25.96], [-6.94, 0.3, 26.03], [-2.66, 0.42, 25.97], [-6.88, 6.16, 25.84], [-0.59, 1.85, 24.92], [-5.5, 0.84, 25.08], [-4.11, -0.09, 25.08], [-6.91, 6.19, 24.19], [-4.12, 7.17, 24.17], [-5.48, 2.33, 24.2], [-2.7, 0.4, 24.18], [-6.93, 0.34, 24.21], [-5.46, 6.68, 23.25], [-4.12, 2.84, 23.33], [-2.74, 1.81, 23.24], [-6.89, -1.06, 23.32], [-6.92, 1.82, 23.23], [-4.93, 0.39, 22.65], [-5.44, 5.15, 22.39], [-8.32, -1.57, 22.46], [-6.93, 1.73, 21.46], [-4.06, 2.69, 21.57], [-5.4, 6.58, 21.43], [-6.86, -1.17, 21.55], [-2.43, 2.09, 21.41], [-5.39, 2.27, 20.63], [-3.93, 6.9, 20.55], [-6.93, 0.17, 20.63], [-2.49, 0.62, 20.72], [-6.89, 6.09, 20.58], [-0.35, 1.69, 19.88], [-5.41, 0.62, 20.0], [-3.95, -0.11, 20.22], [-6.94, 6.03, 18.85], [-3.54, -1.2, 18.93], [-5.04, 1.95, 18.94], [-2.35, 0.32, 19.1], [-6.74, 0.1, 18.86]], "relaxed_positions_A": [[-5.64, 2.9, 6.96], [-4.23, 1.45, 7.66], [-5.64, 1.45, 9.39], [-4.23, 0.0, 10.23], [-5.64, 2.91, 11.91], [-4.23, 1.45, 12.75], [-5.65, 1.46, 14.43], [-4.24, 0.02, 15.21], [-5.66, 0.01, 16.89], [-4.26, 1.52, 17.69], [-5.64, 5.81, 6.96], [-4.23, 4.36, 7.66], [-5.64, 4.36, 9.39], [-4.23, 2.91, 10.23], [-5.64, 5.82, 11.91], [-4.23, 4.36, 12.75], [-5.64, 4.37, 14.43], [-4.24, 2.91, 15.26], [-5.63, 2.95, 16.94], [-4.12, 4.37, 17.73], [-5.64, -0.0, 6.96], [-4.23, 7.27, 7.66], [-5.64, -1.45, 9.39], [-4.23, 5.82, 10.23], [-5.64, 0.0, 11.91], [-4.23, -1.45, 12.75], [-5.64, -1.45, 14.42], [-4.22, 5.81, 15.23], [-5.6, 5.81, 16.93], [-4.23, -1.42, 17.56], [-2.82, 2.9, 6.96], [-1.41, 1.45, 7.66], [-2.82, 1.45, 9.39], [-1.41, 0.0, 10.23], [-2.82, 2.91, 11.91], [-1.41, 1.45, 12.75], [-2.82, 1.46, 14.41], [-1.4, 0.01, 15.22], [-2.84, -0.01, 16.84], [-1.56, 1.3, 17.92], [-2.82, 5.81, 6.96], [-1.41, 4.36, 7.66], [-2.82, 4.36, 9.39], [-1.41, 2.91, 10.23], [-2.82, 5.82, 11.91], [-1.41, 4.36, 12.75], [-2.82, 4.36, 14.42], [-1.42, 2.89, 15.28], [-2.83, 2.9, 16.93], [-1.45, 4.28, 17.93], [-2.82, -0.0, 6.96], [-1.41, 7.27, 7.66], [-2.82, 7.27, 9.39], [-1.41, 5.82, 10.23], [-2.82, 0.0, 11.91], [-1.41, 7.27, 12.75], [-2.82, 7.27, 14.4], [-1.4, 5.8, 15.24], [-2.8, 5.84, 16.86], [-1.31, 7.28, 17.48], [-0.0, 2.9, 6.96], [-7.05, -1.46, 7.66], [-0.0, 1.45, 9.39], [-7.05, 5.82, 10.23], [0.0, 2.91, 11.91], [-7.05, -1.45, 12.75], [-8.46, -1.46, 14.42], [-7.04, 5.83, 15.28], [-8.45, -2.86, 16.92], [-7.02, -1.37, 18.01], [-0.0, 5.81, 6.96], [-7.05, 1.45, 7.66], [-0.0, 4.36, 9.39], [-7.05, 0.0, 10.23], [0.0, 5.82, 11.91], [-7.05, 1.45, 12.75], [-8.46, 1.45, 14.43], [-7.06, -0.01, 15.27], [-0.07, 2.84, 16.93], [-7.13, 1.39, 17.85], [-0.0, 8.72, 6.96], [-7.05, 4.36, 7.66], [-0.0, 7.27, 9.39], [-7.05, 2.91, 10.23], [0.0, 8.73, 11.91], [-7.05, 4.36, 12.75], [-8.45, 4.37, 14.42], [-7.05, 2.92, 15.28], [-8.46, 2.9, 16.9], [-7.02, 4.49, 17.98], [-0.48, 4.17, 28.84], [-7.41, 5.26, 28.51], [-7.25, 3.67, 28.9], [-2.06, 3.93, 28.5], [-3.22, -0.87, 28.63], [-0.66, 6.14, 27.34], [-1.24, 2.23, 28.16], [-3.92, 4.05, 28.17], [-2.76, 7.59, 26.96], [-8.27, 5.72, 26.9], [-1.31, 3.59, 26.84], [-2.76, 4.57, 26.91], [-6.85, 4.7, 26.86], [-1.26, 8.12, 26.06], [-8.4, 1.23, 25.98], [-2.75, 6.05, 26.05], [-6.93, 3.27, 25.99], [-2.69, 3.19, 25.86], [-4.86, 4.69, 24.94], [-1.31, 6.6, 25.1], [-8.38, 2.76, 25.1], [-2.72, 3.22, 24.21], [-8.39, 1.28, 24.18], [-1.29, 8.09, 24.22], [-6.97, 3.25, 24.2], [-2.74, 6.09, 24.23], [-1.32, 3.83, 23.24], [-8.38, 5.6, 23.33], [-6.91, 4.63, 23.32], [-2.8, 4.67, 23.47], [-2.75, 7.61, 23.27], [-0.49, 6.15, 22.67], [-1.24, 2.24, 22.57], [-4.07, 4.18, 22.31], [-2.91, -0.87, 21.58], [-8.36, 5.61, 21.52], [-1.33, 3.5, 21.43], [-2.47, 4.76, 21.88], [-6.93, 4.58, 21.55], [-1.3, 8.07, 20.64], [-8.4, 1.01, 20.55], [-2.49, 6.21, 21.16], [-6.84, 3.19, 20.63], [-2.9, 3.57, 20.66], [-5.11, 4.5, 19.78], [-1.21, 6.44, 20.17], [-8.33, 2.63, 20.0], [-2.81, 4.35, 18.89], [-0.08, 4.27, 18.78], [-1.75, 7.35, 18.92], [-7.11, 3.25, 18.91], [-2.75, 6.02, 19.47], [-4.71, -1.64, 28.84], [-3.18, 2.35, 28.51], [-3.02, 0.76, 28.9], [-6.29, -1.89, 28.5], [-7.45, 2.04, 28.63], [-4.89, 0.32, 27.34], [-5.47, 5.14, 28.16], [-8.15, -1.77, 28.17], [-6.99, 1.78, 26.96], [-4.04, 2.81, 26.9], [-5.54, 6.49, 26.84], [-6.99, -1.25, 26.91], [-2.62, 1.79, 26.86], [-5.49, 2.3, 26.06], [-4.17, 7.05, 25.98], [-6.98, 0.24, 26.05], [-2.71, 0.36, 25.99], [-6.92, 6.1, 25.86], [-0.63, 1.78, 24.94], [-5.54, 0.78, 25.1], [-4.16, -0.15, 25.1], [-6.95, 6.12, 24.21], [-4.16, 7.1, 24.18], [-5.52, 2.27, 24.22], [-2.74, 0.34, 24.2], [-6.97, 0.28, 24.23], [-5.5, 6.62, 23.26], [-4.16, 2.73, 23.33], [-2.75, 1.74, 23.27], [-6.94, -1.12, 23.33], [-6.97, 1.76, 23.23], [-4.94, 0.34, 22.65], [-5.47, 5.07, 22.43], [-8.35, -1.63, 22.47], [-7.02, 1.7, 21.46], [-4.1, 2.63, 21.57], [-5.44, 6.48, 21.43], [-6.88, -1.24, 21.55], [-2.46, 2.02, 21.43], [-5.43, 2.19, 20.62], [-3.97, 6.83, 20.58], [-6.94, 0.12, 20.64], [-2.49, 0.55, 20.72], [-6.93, 6.02, 20.57], [-0.35, 1.64, 19.86], [-5.42, 0.55, 19.97], [-3.97, -0.19, 20.22], [-7.0, 5.95, 18.85], [-3.57, -1.26, 18.93], [-4.98, 1.9, 18.95], [-2.4, 0.32, 19.09], [-6.75, 0.04, 18.87]], "largest_force_eV_per_A": 0.073}, "notes_on_the_results": {"warnings": ["Alone, the slab of ZrB₁₂ has rearranged, moving an atom of B by 1.6 Å. Its bare levels are that slab's, and the work is measured against it."]}, "run_times": ["structure search with the learned potential PET-MAD and D3 (194 atoms): 412 s on 16 vCPUs (AMD EPYC).", "r²SCAN+rVV10 relaxation of a slab in our DFT code, 7 runs (90 to 194 atoms): 78 to 571 s each on 16 vCPUs (Intel Xeon).", "r²SCAN+rVV10 single point of a slab in our DFT code, 7 runs (90 to 194 atoms): 51 to 283 s each on 16 vCPUs (Intel Xeon)."]}